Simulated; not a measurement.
{"formula": "Sr2Zn2O2SeS", "space_group": "P3m1", "property": "point defect", "of": {"defect": "Fe on Zn's site", "site": ["Zn", "1c", "2/3", "1/3", 0.2643]}, "method": {"name": "HSE06 supercell at one k-point, with the atoms held where r²SCAN left them after a search in PBEsol, and corrected for its size", "program": "VASP 6.6.1, with our DFT code for the band gap and the permittivities, and pydefect 0.10.1 for the correction", "known_error": "Twelve levels of V to Ni in five semiconductors, none an oxide or halide, lay 0.2 eV too near the valence band on average and up to 0.75."}, "notes": ["VASP then ran HSE06 on four of the defect's structures and on the perfect cell, with the atoms held. Those are the states that were stable in r²SCAN or might become so, with any other spin that lay lowest in PBEsol but that neither of the two could hold, and the hybrid hasn't tested any other charge. The valence-band top is the perfect cell's highest level, moved by r²SCAN's step from its k-point to the true top, and the gap of 3.1 eV is HSE06's by our DFT code.", "Where Fe has a partly filled d or f shell, its levels are less sure, since its structures and spins come from semilocal functionals, and a hybrid too can misplace such a shell.", "An electron that might trap itself beside it wasn't sought. Only the nearest neighbours are listed, so longer bonds may be left out.", "The remaining notes are on the crystal's structure and ground state.", "The gap in r²SCAN is typically 20 to 30% too narrow, by our tests."], "caution": "Some of these results are doubtful; see the notes after them.", "values": {"host_band_gap_eV": 3.1, "stable_charges": [1, 0], "transition_levels": [{"charges": "+1/0", "above_valence_band_eV": 0.86, "below_conduction_band_eV": 2.24}]}, "structure": {"cell": {"a": 3.968, "c": 11.684}, "sites": [["Sr", "1a", 0, 0, 0], ["Sr", "1b", "1/3", "2/3", 0.4887], ["Zn", "1c", "2/3", "1/3", 0.2643], ["Zn", "1c", "2/3", "1/3", 0.7754], ["O", "1c", "2/3", "1/3", 0.4257], ["O", "1c", "2/3", "1/3", 0.9369], ["Se", "1a", 0, 0, 0.6931], ["S", "1b", "1/3", "2/3", 0.1945]], "relaxed_in": "r²SCAN", "starting_structure": "a calculated one from the Open Quantum Materials Database"}, "ground_state": {"method": "r²SCAN", "program": "our DFT code", "energy_above_hull_meV_per_atom": 3, "magnetic_order": "none"}, "notes_on_the_results": {"notes": ["Charges from +2 to −2 were calculated, in a supercell of 56 atoms whose images lie 10.5 Å apart. There, at one mean-value k-point, away from Γ, VASP relaxed 26 defect structures with PBEsol, and then, with r²SCAN, the best at each charge that the defect held. A relaxation stops, often at its first step in the second functional, once it is predicted to gain under 4 meV more in the first or 8 meV in the second, and that gain is counted. One that runs out of steps may have up to 50 meV left. The size correction (after Kumagai and Oba) uses a static permittivity of 9.2 to 10.9 by axis. Of two sites it is on the one that is lowest at a charge of 0, by 0.05 eV in PBEsol. Its other charges were started only there, and on another site its levels may differ.", "As the Fermi level rises through the gap, the defect's charge goes from +1 to 0. (+1/0) lies 0.86 eV above the valence-band top and 2.24 eV below the conduction-band bottom. No negative state was found to be stable in the gap (though the crossing (0/−1) lies only 0.28 eV inside the conduction band).", "Counting from the valence-band top, the study from r²SCAN's energies, in the same gap, has (+1/0) at 1.17 eV; (0/−1) at 3.01 eV.", "At a charge of 0, with four unpaired electrons and 94% of the atoms' spin on one Fe, it has 1 O at 1.83 Å and 3 S at 2.43 to 2.47 Å, where Zn had 1 O at 1.89 Å and 3 S at 2.43 Å. At a charge of +1, with five unpaired electrons and 85% of the atoms' spin on one Fe, it has 1 O at 1.80 Å and 3 S at 2.36 Å, where Zn had 1 O at 1.89 Å and 3 S at 2.43 Å.", "In HSE06 some of the charge is in a band at a charge of +2, so that state is left out.", "HSE06 often makes so wide a gap too narrow, by a few tenths of an eV or, in the widest, by over 2 eV, so levels may lie further from one edge or both than is given, and one just inside the true gap may be missed."]}, "run_times": {"this_property": ["Our DFT code, r²SCAN single point (8 atoms, 72 k-points): 7 s on 4 vCPUs (AMD EPYC).", "Our DFT code, HSE06 single point (8 atoms, 72 k-points): 36 s on 16 vCPUs (AMD EPYC).", "Our DFT code, r²SCAN single point with band energies (8 atoms, 144 k-points, bands at 4 k-points): 7 s on 4 vCPUs (AMD EPYC).", "Our DFT code, r²SCAN DFPT Γ-point phonons, permittivity and Born charges with their ground state (8 atoms, 144 k-points, further k-points of its own for the field's response): 40 s on 16 vCPUs (AMD EPYC).", "pydefect, finite-size charge corrections, 31 runs: 2 to 3 s each on 4 vCPUs, summing to 75 s.", "Its runs, timed or not, include those on the perfect crystal, and the semilocal search for the defect's structures."]}}